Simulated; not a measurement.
{"formula": "Mg5RhAg4", "space_group": "P4/mmm", "property": "relaxed structure and formation energy", "method": {"name": "r²SCAN", "program": "dft", "known_error": "On alloys and other crystals with few anions or none in our tests, it missed measured formation enthalpies by 0.05 eV per atom and volumes by 1.5% on average. Its competing phases and elements may have used any of our builds. Put on one zero, their energies agreed within 0.13 meV per atom in nine of ten, but about one magnetic run in fifty ended in another state."}, "notes": ["A learned potential took the relaxation's first steps, and DFT finished it. No distortion of lower symmetry was looked for, except any that an order of spins or orbitals brings, so the crystal may be unstable against one.", "The hull is built from a list of measured and predicted phases of these elements, in the same method. Most of those were relaxed by a learned potential and then loosely by DFT, which in a few left the potential's cell as it was.", "In our tests the cohesive energies of 22 transition metals missed by 0.4 eV per atom on average, and a compound carries its elements' errors in proportion.", "The states at the Fermi level are averaged over about 0.1 eV.", "A label such as Mg1 counts that element's sites, in the structure's order.", "The formation energy is relative to hcp Mg, fcc Rh and fcc Ag.", "Our list of phases has no other structure of this formula, so none was compared."], "values": {"formation_energy_eV_per_atom": -0.276, "energy_above_hull_meV_per_atom": 4, "cohesive_energy_eV_per_atom": 2.82, "band_gap_eV": 0.0, "states_at_fermi_level_per_eV_per_atom": 0.3, "unenhanced_sommerfeld_coefficient_mJ_per_K2_per_mol_of_atoms": 0.72, "density_g_per_cm3": 6.29, "volume_Å3_per_atom": 17.31, "magnetic_order": "none", "dimensions_of_bonding": 3, "is_polar": false, "nearest_neighbours_Å": {"Mg–Rh": 2.69, "Mg–Ag": 2.85}, "neighbours": {"Mg1": "8 Ag at 2.85 Å and 4 Mg at 3.22 Å", "Mg2": "8 Ag (4 at 2.85 and 4 at 2.86 Å) and 4 Mg at 3.22 Å", "Mg3": "4 Rh at 2.69 Å, 4 Ag at 2.86 Å and 5 Mg (1 at 2.88 and 4 at 3.22 Å)", "Rh": "8 Mg at 2.69 Å and 2 Ag at 3.17 Å", "Ag1": "8 Mg at 2.85 Å and 4 Ag at 3.22 Å", "Ag2": "8 Mg at 2.86 Å, 1 Rh at 3.17 Å and 4 Ag at 3.22 Å"}, "shortest_distances_of_other_pairs_Å": {"Rh–Rh": 3.22}, "lowest_mixture_of_other_formulas": [{"formula": "MgAg", "space_group": "Pm-3m", "share_of_atoms": 0.6, "formation_energy_eV_per_atom": -0.211, "structure_is_from": "the Materials Project"}, {"formula": "Mg2RhAg", "space_group": "P4/mmm", "share_of_atoms": 0.4, "formation_energy_eV_per_atom": -0.382, "structure_is_from": "OQMD"}], "energy_above_that_mixture_meV_per_atom": 4}, "structure": {"cell": {"a": 3.222, "c": 16.672}, "sites": [["Mg", "1a", 0, 0, 0], ["Mg", "2g", 0, 0, 0.2057], ["Mg", "2g", 0, 0, 0.4138], ["Rh", "1d", 0.5, 0.5, 0.5], ["Ag", "2h", 0.5, 0.5, 0.1026], ["Ag", "2h", 0.5, 0.5, 0.3097]], "relaxed_in": "r²SCAN", "before_relaxation": {"source": "a calculated one from the Alexandria database", "space_group": "P4/mmm", "cell": {"a": 3.274, "c": 16.588}, "sites": [["Mg", "1a", 0, 0, 0], ["Mg", "2g", 0, 0, 0.2051], ["Mg", "2g", 0, 0, 0.4131], ["Rh", "1d", 0.5, 0.5, 0.5], ["Ag", "2h", 0.5, 0.5, 0.1031], ["Ag", "2h", 0.5, 0.5, 0.3082]]}}, "notes_on_the_results": {"notes": ["The relaxed crystal is itself among the listed phases, one from Alexandria.", "No lower state came from starting with parallel or opposed spins."]}, "run_times": {"relaxation_and_ground_state": ["The learned potential PET-MAD, first guess at the structure, which DFT may not use (10 atoms): 12 s on 4 vCPUs (AMD EPYC).", "r²SCAN single point, 6 runs (10 atoms): from 11 s (50 k-points, spin-polarised) to 20 s (256 k-points, spin-polarised, light settings) on 4 vCPUs (AMD EPYC), summing to 90 s.", "r²SCAN single point, 4 runs (20 atoms, 128 k-points, spin-polarised, light settings): 12 to 16 s each on 16 vCPUs (AMD EPYC), summing to 58 s.", "r²SCAN relaxation, 2 runs (10 atoms, 5 steps): 8 s (256 k-points) and 13 s (484 k-points) on 16 vCPUs (AMD EPYC).", "r²SCAN single point with band energies (10 atoms, 288 k-points, bands at 145 k-points): 11 s on 16 vCPUs (AMD EPYC).", "Together these used 31 vCPU-minutes."]}}